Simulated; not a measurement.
{"formula": "Sr3Ir2O9", "space_group": "R-3c", "property": "band gap and magnetic moments under pressure", "method": {"name": "r²SCAN, from cells of slightly less and more volume with the shape and atoms relaxed, at 0 K", "program": "dft", "known_error": "In our tests of r²SCAN on nine mostly stiff crystals without moments, the gap's dE/d ln V was on average 1.0 eV from the measured one and its dE/dP 7 meV per GPa, though a soft crystal's error per GPa can be many times that, and those tests say nothing of a magnet's slopes."}, "notes": ["The slopes leave out spin–orbit coupling, which can change them.", "The remaining notes are on the crystal's structure and ground state.", "With spin–orbit coupling a gap in r²SCAN is usually too narrow, so it needn't be nearer the real one than the gap without.", "The magnetic orders were compared without spin–orbit coupling, which is strong on Ir, and can change which is lowest.", "r²SCAN can choose the wrong magnetic order, or give one to a crystal that really has none."], "caution": "The crystal's structure or ground state is in some doubt; see the notes after the results.", "values": {"gap_slope_with_pressure_meV_per_GPa": -13.8, "gap_slope_with_log_volume_eV": 1.25, "least_direct_gap_slope_with_log_volume_eV": 1.42, "log_moment_slope_with_log_volume": 0.27, "hydrostatic_bulk_modulus_GPa": 90.2}, "structure": {"cell": {"a": 9.658, "c": 13.531}, "sites": [["Sr", "18e", 0.3347, 0, 0.25], ["Ir", "12c", 0, 0, 0.1472], ["O", "18e", 0.8452, 0, 0.25], ["O", "36f", 0.0022, 0.1707, 0.416]], "relaxed_in": "r²SCAN", "starting_structure": "a calculated one from the Alexandria database"}, "ground_state": {"method": "r²SCAN", "program": "dft", "energy_above_hull_meV_per_atom": 26, "band_gap_eV": 1.05, "band_gap_with_spin_orbit_eV": 0.76, "magnetic_order": "antiferromagnetic"}, "notes_on_the_results": {"notes": ["With 2% less and more volume (steps of 0.02 in ln V), and the shape and atoms relaxed, in the same magnetic order, the pressure changes by +1.92 and −1.69 GPa, which is a bulk modulus of 90.2 GPa. Each 1% of volume changes a by 0.28% and c by 0.44%.", "The r²SCAN gap changes by −25 meV when squeezed and by +25 meV when stretched, so dE/d ln V is 1.25 eV and dE/dP is −13.8 meV per GPa.", "The least direct gap changes by −30 meV when squeezed and by +26 meV when stretched, so its dE/d ln V is 1.42 eV and its dE/dP is −15.7 meV per GPa.", "The integral of the spin density's size, which is 0.38 μB per atom, changes by −0.55% when squeezed and by +0.52% when stretched, so d ln m/d ln V is 0.27.", "The remaining notes are on the crystal's structure and ground state.", "The crystal lies 26 meV per atom above another structure of this formula, one from our own calculations in space group Cm.", "Without a U, the gap in r²SCAN of a compound with moments on an open d shell can be several times too narrow."]}, "run_times": {"this_property": ["r²SCAN relaxation in a fixed cell, 5 runs (28 atoms, 108 k-points, spin-polarised): from 30 s (3 steps) to 50 s (5 steps) on 16 vCPUs (AMD EPYC), summing to 3.3 min.", "r²SCAN single point with band energies, 3 runs (28 atoms, 108 k-points, bands at 26 k-points, spin-polarised): 26 to 32 s each on 16 vCPUs (AMD EPYC), summing to 90 s.", "Together these used 77 vCPU-minutes."]}}